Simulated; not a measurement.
{"formula": "AgAsOSe", "space_group": "P2_1", "property": "Bader charges", "method": {"name": "r²SCAN, with Bader's analysis of the density", "program": "our DFT code", "known_error": "In our tests on over 100 crystals, our DFT code's and VASP's mean charges of an element differed by 0.01 e in the median, and by about 0.3 e at most, in perchlorates, where our DFT code's match a calculation with all the electrons."}, "notes": ["Sites are numbered by element in the order of the structure's list, and are given only where an element's atoms differ by 0.05 e or more.", "A Bader charge is not an oxidation state: in a salt it's usually smaller, and in an alloy it also counts how the atoms share the space.", "Our own script averages the atoms' charges, and gives any maximum of the density on a bond between two like atoms of a non-metal or metalloid to those atoms.", "The remaining notes are on the crystal's structure and ground state.", "r²SCAN puts Cu's and Ag's filled d levels too high, so such a compound's gap is typically 0.6 to 1.1 eV too narrow, and can close."], "caution": "The crystal's structure or ground state is in some doubt; see the notes after the results.", "values": {"mean_charges_e": {"Ag": 0.33, "As": 1.42, "O": -1.22, "Se": -0.53}, "charges_of_unlike_sites_e": {"Ag1": 0.37, "Ag2": 0.29, "As1": 1.81, "As2": 1.02}, "mean_basin_volumes_Å3": {"Ag": 21.8, "As": 19.3, "O": 15.5, "Se": 27.9}}, "structure": {"cell": {"a": 7.01, "b": 4.649, "c": 10.402, "beta": 85.66}, "sites": [["Ag", "2a", 0.0562, 0, 0.1519], ["Ag", "2a", 0.3672, 0.7095, 0.9792], ["As", "2a", 0.1462, 0.3317, 0.4536], ["As", "2a", 0.3756, 0.0815, 0.6857], ["O", "2a", 0.0808, 0.9606, 0.4734], ["O", "2a", 0.2772, 0.3701, 0.5947], ["Se", "2a", 0.1096, 0.9991, 0.8473], ["Se", "2a", 0.4339, 0.9205, 0.1997]], "relaxed_in": "r²SCAN", "starting_structure": "a calculated one from the Open Quantum Materials Database"}, "ground_state": {"method": "r²SCAN", "program": "our DFT code", "energy_above_hull_meV_per_atom": 60, "magnetic_order": "none"}, "notes_on_the_results": {"notes": ["The remaining notes are on the crystal's structure and ground state.", "The crystal's relaxation moved far from the starting structure."]}, "run_times": {"this_property": ["Our DFT code, r²SCAN single point with Bader charges (16 atoms, 120 k-points): 23 s on 16 vCPUs (AMD EPYC)."]}}